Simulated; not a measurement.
{"formula": "Cu2NiSiS4", "space_group": "Fmm2", "property": "Bader charges", "method": {"name": "r²SCAN, with Bader's analysis of the density", "program": "our DFT code", "known_error": "In our tests on over 100 crystals, our DFT code's and VASP's mean charges of an element differed by 0.01 e in the median, and by about 0.3 e at most, in perchlorates, where our DFT code's match a calculation with all the electrons."}, "notes": ["A Bader charge is not an oxidation state: in a salt it's usually smaller, and in an alloy it also counts how the atoms share the space.", "Our own script averages the atoms' charges, and gives any maximum of the density on a bond between two like atoms of a non-metal or metalloid to those atoms.", "Electrons between the atoms, as in an electride, count as an atom's unless the density has a maximum there.", "The remaining notes are on the crystal's structure and ground state.", "r²SCAN can give a metal moments that are too large, or that the real one lacks, and can choose the wrong order."], "caution": "The crystal's structure or ground state is in some doubt; see the notes after the results.", "values": {"mean_charges_e": {"Cu": 0.56, "Ni": 0.78, "Si": 2.61, "S": -1.13}, "mean_basin_volumes_Å3": {"Cu": 13.2, "Ni": 13.0, "Si": 6.1, "S": 23.4}}, "structure": {"cell": {"a": 7.238, "b": 7.486, "c": 10.273}, "sites": [["Cu", "8b", 0.25, 0.25, 0], ["Ni", "4a", 0, 0, 0.2373], ["Si", "4a", 0, 0, 0.7539], ["S", "8c", 0, 0.2339, 0.6333], ["S", "8d", 0.2446, 0, 0.8735]], "relaxed_in": "r²SCAN", "starting_structure": "a calculated one from the Open Quantum Materials Database"}, "ground_state": {"method": "r²SCAN", "program": "our DFT code", "energy_above_hull_meV_per_atom": 11, "magnetic_order": "antiferromagnetic"}, "notes_on_the_results": {"notes": ["The remaining notes are on the crystal's structure and ground state.", "The crystal's relaxation began in space group I-42m with 8 atoms in the primitive cell, and didn't keep that symmetry.", "The ground state's bands, in r²SCAN, touch or overlap only slightly, and that functional can close a real gap."]}, "run_times": {"this_property": ["Our DFT code, r²SCAN single point with Bader charges (16 atoms, 360 k-points, spin-polarised): 53 s on 16 vCPUs (AMD EPYC)."]}}